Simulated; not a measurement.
{"material": "amorphous SiO₂/largely crystalline HfO₂ with an oxide layer of 50% Ga and 50% Nb", "family": "dipole layers between amorphous silica and largely crystalline hafnia", "design": {"dopant": "Ga", "codopant": "Nb", "share": 50}, "added_cations_1e14_per_cm2": {"Ga": 3.63, "Nb": 3.63}, "method": "Learned potentials made this structure. NEP89 quenched the two films, and PET-MAD relaxed them, and then, with every mass set to 25 u, melted the middle of the stack at 5000 K, held it at 3200 K for 4.5 ps, cooled it to 1400 K in 9 ps and then to 100 K, and relaxed it. r²SCAN at 500 eV (PAW, Γ point, dipole correction) then relaxed it for up to 12 steps, towards 0.12 eV/Å. Atoms tagged 0 stayed where the potentials put them, and those tagged 2 moved as one body. The undoped stacks' and crystalline oxides' values were calculated beforehand in the DFT code, with the same PAW files. A threshold shift is the vacuum step of a blank, which is the same stack with a layer of HfO₂, less this stack's.", "check_against_measurements": "This method missed its check: for six elements, differences between mean shifts were 0.32 V off, where 0.25 was allowed and predicting no change gives 0.44. That supports a large change's direction, and not its size. The other quantities are unchecked. No measured shift was compared for Ga. No measured shift was compared for Nb.", "limits": "There is no silicon channel, gate metal or fixed charge, and the layer was put at the interface by hand. The potentials have no explicit long-range electrostatics. PET-MAD's energies favour large dipoles more than r²SCAN's do, so it probably exaggerates differences between layers. The slab's free faces can set its gap. The melt's height is fixed by an assumed volume for each oxide, which the added thickness mostly repeats.", "note": "This is one small glass. Its step scatters from glass to glass by 0.6 to 1.2 V, depending on the layer, so only the mean of many is a prediction. A state's shares are as the DFT code divides it among the atoms, and another division would give other shares.", "zero_of_the_shifts": "The blank only adds HfO₂ to HfO₂, which should shift nothing, yet its vacuum step lies 0.26 ± 0.05 V from that of the stack with no layer, for an unknown cause. So the zero of these shifts is unsure by about that much, and those from the blank were mostly more negative than the measured ones. This layer's mean shift is negative from the blank and positive from the stack with no layer, so the calculation doesn't show which way it moves a threshold.", "threshold_shift_of_all_cells_V": {"mean": -0.053, "standard_error": 0.07, "cells": 127, "mean_from_the_stack_with_no_layer": 0.209}, "r2SCAN": {"vacuum_step_hafnia_less_silica_eV": -1.88, "slab_gap_eV": 3.154, "highest_filled_state_shares": {"Si": 0.01, "O": 0.96, "Hf": 0.02, "Nb": 0.0, "Ga": 0.01}, "lowest_empty_state_shares": {"Si": 0.0, "O": 0.31, "Hf": 0.06, "Nb": 0.63, "Ga": 0.0}, "threshold_shift_V": 0.352, "largest_force_left_eV_per_angstrom": 0.065, "dopants": {"Ga": {"effective_coordination_number": 4.08, "oxygen_bond_angstrom": 1.851, "share_of_its_oxygens_on_Si": 0.5, "share_of_its_oxygens_on_Hf": 0.43}, "Nb": {"effective_coordination_number": 4.71, "oxygen_bond_angstrom": 1.922, "share_of_its_oxygens_on_Si": 0.26, "share_of_its_oxygens_on_Hf": 0.63}}, "Si_O_Si_bridges": 42, "oxygens_on_one_Si": 12, "O_O_bonds": 0}, "structure_from_the_learned_potentials": {"cell_angstrom": [10.5, 10.5, 29.0], "elements": "Si O O O O O O O O O Si O Si O O Si Si Si O O O O Si O O O O O Si O O Si O O O Si Si O O O O O O O O Si O Si O O Si Si Si O Si Si Si Si O O Si O O Si O O O Si O O Si O O O Hf Hf Hf O O Hf Hf O O O O Hf O O O Hf O O Hf O O O Hf O O Hf Hf Hf O Hf O O O O Hf O Hf O O O Hf Hf O O O O Hf O Hf O Hf O O O O Hf O O O O O O O Hf O O O O Hf Hf O O O O O Nb O O O O Ga O O O Nb O Ga O O O Ga Nb Ga Nb", "tags": "101111111000101100001001001001001111110001001000101111111000110011000111211211111111222211121212121221211221222221112122212122121222112111211222111111111111111111111111", "positions_angstrom": [[6.696, 4.898, 11.75], [1.604, 3.578, 8.617], [8.729, 1.686, 9.808], [0.895, 2.34, 10.885], [7.216, 6.331, 12.212], [8.439, 9.589, 9.68], [6.419, 1.907, 11.18], [5.481, 5.034, 10.685], [5.011, 10.311, 10.721], [5.848, 6.997, 8.98], [1.526, 3.075, 7.084], [8.261, 9.441, 5.353], [7.909, 2.483, 10.964], [1.726, 1.472, 7.019], [9.261, 8.353, 11.863], [0.722, 5.038, 13.487], [8.939, 3.014, 5.999], [4.393, 4.19, 7.026], [9.164, 0.213, 7.476], [5.529, 4.785, 5.968], [3.118, 1.474, 9.601], [5.599, 0.946, 6.182], [9.341, 0.075, 5.858], [1.845, 5.32, 14.637], [7.541, 5.536, 7.537], [2.897, 3.779, 6.42], [6.862, 9.377, 16.476], [0.413, 10.182, 5.596], [8.28, 0.438, 8.796], [1.317, 5.469, 12.021], [4.138, 5.215, 8.259], [7.196, 8.347, 5.985], [3.01, 3.87, 10.862], [7.104, 10.179, 12.399], [0.532, 10.428, 10.254], [0.823, 0.849, 11.555], [1.286, 9.251, 9.434], [4.517, 4.697, 15.114], [1.435, 9.415, 7.836], [3.192, 10.084, 5.948], [8.231, 4.339, 5.296], [10.264, 0.504, 12.753], [5.116, 2.912, 7.722], [6.744, 0.899, 8.511], [8.425, 6.956, 9.707], [7.1, 5.345, 5.978], [7.702, 2.66, 7.023], [7.386, 6.855, 8.481], [2.8, 9.282, 9.974], [7.171, 6.848, 5.297], [2.177, 2.797, 9.975], [4.735, 5.952, 9.574], [3.3, 0.372, 13.378], [7.798, 4.085, 10.823], [3.855, 10.482, 9.628], [9.23, 8.275, 10.222], [5.873, 0.542, 11.881], [1.708, 10.411, 6.58], [7.702, 8.119, 7.515], [9.097, 1.572, 5.207], [3.421, 5.719, 14.484], [3.732, 5.668, 12.878], [4.488, 10.1, 8.177], [6.295, 1.896, 7.32], [0.254, 8.028, 9.68], [2.318, 0.665, 12.14], [5.653, 8.899, 6.003], [4.717, 10.113, 6.568], [10.487, 3.394, 6.51], [2.746, 1.258, 14.672], [2.873, 5.364, 11.525], [3.393, 6.424, 10.388], [4.757, 5.903, 23.792], [1.178, 5.836, 20.164], [5.148, 5.884, 18.614], [6.196, 9.406, 22.266], [10.327, 2.457, 18.327], [6.614, 7.458, 18.041], [9.007, 9.395, 19.384], [7.647, 0.686, 19.592], [2.693, 7.761, 19.665], [8.643, 0.61, 14.656], [8.995, 2.353, 19.882], [6.498, 5.964, 20.168], [2.316, 5.905, 23.741], [0.946, 2.405, 22.261], [10.008, 9.405, 23.792], [5.081, 0.656, 21.975], [1.271, 9.321, 20.096], [5.186, 2.596, 18.2], [6.48, 2.453, 20.064], [10.33, 7.655, 21.978], [5.28, 9.273, 17.969], [5.082, 7.654, 21.979], [4.151, 9.828, 16.51], [10.332, 4.156, 21.976], [0.126, 9.149, 18.121], [2.316, 2.406, 23.734], [6.46, 4.263, 18.269], [8.862, 4.154, 23.369], [6.199, 2.405, 22.271], [7.843, 4.105, 19.707], [10.008, 5.904, 23.792], [7.868, 7.674, 19.677], [8.634, 1.191, 17.769], [5.082, 4.154, 21.978], [2.357, 0.653, 21.779], [9.081, 5.893, 20.043], [0.947, 5.906, 22.266], [2.316, 9.409, 23.739], [3.609, 4.153, 23.367], [7.567, 2.408, 23.748], [7.61, 4.15, 21.785], [6.004, 0.689, 18.332], [2.628, 4.114, 19.666], [7.933, 7.674, 16.239], [7.609, 0.66, 21.785], [3.711, 5.914, 20.049], [7.608, 7.655, 21.784], [4.757, 9.404, 23.79], [3.61, 0.653, 23.364], [1.141, 4.245, 18.194], [6.196, 5.904, 22.268], [3.782, 2.397, 19.888], [3.611, 7.653, 23.368], [7.566, 9.408, 23.739], [3.954, 4.296, 18.102], [2.359, 4.156, 21.78], [3.73, 9.629, 19.453], [8.861, 7.654, 23.368], [10.01, 2.404, 23.79], [10.33, 0.654, 21.974], [8.37, 8.242, 14.299], [0.417, 2.001, 16.223], [4.757, 2.402, 23.793], [0.892, 0.578, 18.3], [1.181, 2.457, 20.039], [2.526, 0.753, 19.655], [7.567, 5.906, 23.741], [8.328, 3.369, 15.002], [6.55, 9.307, 20.064], [2.359, 7.654, 21.784], [0.946, 9.405, 22.264], [8.862, 0.654, 23.369], [6.364, 4.079, 13.157], [9.196, 7.108, 17.868], [1.201, 7.408, 18.239], [4.796, 0.896, 13.058], [9.419, 9.2, 16.556], [6.353, 4.194, 15.083], [7.081, 5.862, 15.683], [5.897, 2.778, 16.227], [8.614, 2.389, 12.442], [3.171, 1.579, 17.66], [8.682, 6.945, 13.0], [0.442, 3.424, 13.612], [4.076, 7.54, 18.152], [9.862, 5.831, 13.761], [1.99, 0.935, 16.334], [3.658, 7.04, 15.35], [8.702, 9.823, 13.158], [9.23, 4.256, 18.137], [3.168, 9.33, 13.752], [1.578, 9.569, 16.325], [3.167, 8.738, 15.447], [9.457, 2.335, 14.063], [8.229, 0.13, 16.344], [10.451, 5.762, 18.668]]}, "structure_after_r2SCAN": {"cell_angstrom": [10.5, 10.5, 29.0], "elements": "Si O O O O O O O O O Si O Si O O Si Si Si O O O O Si O O O O O Si O O Si O O O Si Si O O O O O O O O Si O Si O O Si Si Si O Si Si Si Si O O Si O O Si O O O Si O O Si O O O Hf Hf Hf O O Hf Hf O O O O Hf O O O Hf O O Hf O O O Hf O O Hf Hf Hf O Hf O O O O Hf O Hf O O O Hf Hf O O O O Hf O Hf O Hf O O O O Hf O O O O O O O Hf O O O O Hf Hf O O O O O Nb O O O O Ga O O O Nb O Ga O O O Ga Nb Ga Nb", "tags": "101111111000101100001001001001001111110001001000101111111000110011000111211211111111222211121212121221211221222221112122212122121222112111211222111111111111111111111111", "positions_angstrom": [[6.762, 4.869, 11.702], [1.604, 3.578, 8.617], [8.781, 1.679, 9.774], [0.927, 2.327, 10.875], [7.281, 6.291, 12.197], [8.457, 9.582, 9.668], [6.504, 1.911, 11.162], [5.543, 5.002, 10.644], [5.04, 10.332, 10.693], [5.848, 6.997, 8.98], [1.526, 3.075, 7.084], [8.261, 9.441, 5.353], [7.995, 2.484, 10.941], [1.726, 1.472, 7.019], [9.335, 8.33, 11.814], [0.812, 5.043, 13.492], [8.939, 3.014, 5.999], [4.393, 4.19, 7.026], [9.164, 0.213, 7.476], [5.529, 4.785, 5.968], [3.125, 1.47, 9.562], [5.599, 0.946, 6.182], [9.341, 0.075, 5.858], [1.956, 5.312, 14.625], [7.541, 5.536, 7.537], [2.897, 3.779, 6.42], [6.891, 9.298, 16.321], [0.413, 10.182, 5.596], [8.28, 0.438, 8.796], [1.391, 5.483, 12.026], [4.138, 5.215, 8.259], [7.196, 8.347, 5.985], [3.046, 3.849, 10.833], [7.175, 10.148, 12.306], [0.555, 10.406, 10.241], [0.894, 0.83, 11.521], [1.313, 9.229, 9.425], [4.614, 4.629, 15.109], [1.435, 9.415, 7.836], [3.192, 10.084, 5.948], [8.231, 4.339, 5.296], [10.368, 0.476, 12.742], [5.116, 2.912, 7.722], [6.744, 0.899, 8.511], [8.439, 6.945, 9.692], [7.1, 5.345, 5.978], [7.702, 2.66, 7.023], [7.386, 6.855, 8.481], [2.824, 9.267, 9.972], [7.171, 6.848, 5.297], [2.196, 2.788, 9.951], [4.763, 5.932, 9.565], [3.398, 0.331, 13.272], [7.879, 4.083, 10.784], [3.864, 10.482, 9.621], [9.258, 8.266, 10.174], [5.95, 0.537, 11.828], [1.708, 10.411, 6.58], [7.702, 8.119, 7.515], [9.097, 1.572, 5.207], [3.543, 5.654, 14.445], [3.832, 5.56, 12.845], [4.488, 10.1, 8.177], [6.295, 1.896, 7.32], [0.28, 8.003, 9.641], [2.411, 0.648, 12.049], [5.653, 8.899, 6.003], [4.717, 10.113, 6.568], [10.487, 3.394, 6.51], [2.813, 1.195, 14.562], [2.93, 5.33, 11.51], [3.444, 6.414, 10.403], [4.889, 5.804, 23.616], [1.308, 5.758, 19.986], [5.25, 5.785, 18.431], [6.328, 9.307, 22.09], [10.421, 2.367, 18.18], [6.712, 7.374, 17.883], [9.102, 9.296, 19.207], [7.751, 0.583, 19.428], [2.788, 7.651, 19.49], [8.678, 0.576, 14.551], [9.107, 2.258, 19.734], [6.619, 5.856, 19.984], [2.447, 5.806, 23.565], [1.078, 2.306, 22.084], [10.14, 9.306, 23.616], [5.213, 0.557, 21.798], [1.372, 9.21, 19.922], [5.297, 2.492, 18.03], [6.596, 2.369, 19.89], [10.462, 7.556, 21.802], [5.352, 9.186, 17.799], [5.214, 7.555, 21.803], [4.155, 9.798, 16.406], [10.463, 4.057, 21.8], [0.231, 9.051, 17.924], [2.447, 2.306, 23.558], [6.571, 4.165, 18.076], [8.994, 4.054, 23.193], [6.331, 2.306, 22.095], [7.945, 4.01, 19.526], [10.14, 5.805, 23.616], [7.971, 7.585, 19.506], [8.696, 1.116, 17.628], [5.213, 4.055, 21.802], [2.489, 0.554, 21.603], [9.211, 5.811, 19.884], [1.079, 5.807, 22.09], [2.448, 9.31, 23.563], [3.741, 4.053, 23.19], [7.698, 2.309, 23.572], [7.741, 4.051, 21.609], [6.08, 0.582, 18.206], [2.742, 4.009, 19.489], [8.0, 7.6, 16.091], [7.741, 0.561, 21.609], [3.834, 5.81, 19.877], [7.74, 7.556, 21.608], [4.888, 9.305, 23.614], [3.741, 0.554, 23.188], [1.241, 4.156, 18.031], [6.328, 5.805, 22.092], [3.893, 2.291, 19.742], [3.742, 7.554, 23.192], [7.698, 9.309, 23.563], [4.062, 4.188, 17.948], [2.491, 4.057, 21.604], [3.828, 9.533, 19.306], [8.993, 7.555, 23.192], [10.142, 2.304, 23.613], [10.462, 0.555, 21.798], [8.413, 8.224, 14.196], [0.48, 1.895, 16.071], [4.889, 2.303, 23.617], [0.988, 0.478, 18.142], [1.294, 2.361, 19.872], [2.642, 0.657, 19.489], [7.698, 5.807, 23.565], [8.42, 3.32, 14.939], [6.657, 9.202, 19.908], [2.491, 7.555, 21.608], [1.078, 9.306, 22.088], [8.994, 0.555, 23.193], [6.43, 4.021, 13.095], [9.304, 7.005, 17.679], [1.302, 7.304, 18.056], [4.893, 0.885, 13.024], [9.457, 9.15, 16.431], [6.448, 4.101, 15.004], [7.175, 5.782, 15.558], [5.991, 2.616, 16.076], [8.743, 2.379, 12.389], [3.236, 1.526, 17.519], [8.769, 6.912, 12.932], [0.528, 3.436, 13.602], [4.172, 7.446, 17.995], [9.971, 5.872, 13.777], [2.068, 0.837, 16.209], [3.83, 7.012, 15.232], [8.768, 9.804, 13.076], [9.333, 4.162, 17.985], [3.276, 9.28, 13.612], [1.628, 9.464, 16.153], [3.24, 8.677, 15.299], [9.574, 2.292, 14.024], [8.242, 0.063, 16.211], [10.553, 5.674, 18.502]]}, "run_times": ["melt and quench of 2 cells with the learned potential PET-MAD, 64 runs (168 atoms): 3,096 to 5,842 s each on 4 vCPUs (AMD EPYC, Intel Xeon).", "r²SCAN relaxation, 127 runs (168 atoms): 116 to 860 s each on 16 vCPUs (AMD EPYC, Intel Xeon).", "HSE06 single point, 4 runs (168 atoms): 423 to 811 s each on 16 vCPUs (AMD EPYC, Intel Xeon)."]}